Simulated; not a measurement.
{"formula": "RbTlSiS3", "space_group": "C2/m", "property": "lattice thermal conductivity", "of": {"temperature_K": 600}, "method": {"name": "the phonons' Boltzmann equation with three-phonon, four-phonon and isotope scattering, and wave-like tunnelling between branches, on forces from r²SCAN+rVV10", "program": "The DFT code, phono3py 4.13 and FourPhonon 1.3, with our own scripts for the force constants", "known_error": "In our tests near 300 K, some in PBEsol, crystals that were too anharmonic for this method or had imaginary modes came out at 0.3 to 4 times the measured value."}, "notes": ["The crystal is taken as perfectly ordered, and any mixing of its elements on one kind of site, as in a solid solution, would usually lower the conductivity, and greatly if their masses differ widely.", "Wavevectors q are in the reciprocal axes of the conventional cell.", "The vibrations are calculated without spin–orbit coupling, which can shift them with such heavy atoms.", "The remaining notes are on the crystal's structure and ground state.", "The gap in r²SCAN+rVV10 is typically 20 to 30% too narrow, by our tests."], "caution": "Some of these results are doubtful; see the notes after them.", "values": {"conductivity_W_per_m_K": null}, "structure": {"cell": {"a": 12.857, "b": 6.721, "c": 9.374, "beta": 124.86}, "sites": [["Rb", "4i", 0.2045, 0, 0.8216], ["Tl", "4i", 0.3997, 0, 0.6097], ["Si", "4i", 0.1133, 0, 0.1813], ["S", "4g", 0, 0.2399, 0], ["S", "4i", 0.1101, 0, 0.4007], ["S", "4i", 0.2957, 0, 0.237]], "relaxed_in": "r²SCAN+rVV10", "starting_structure": "a calculated one, made by putting other elements into a structure from the Materials Project or the Crystallography Open Database and relaxing it with the learned potential PET-OMat"}, "ground_state": {"method": "r²SCAN+rVV10", "program": "dft", "energy_above_hull_meV_per_atom": 0, "magnetic_order": "none"}, "notes_on_the_results": {"notes": ["The conductivity isn't settled, since at 600 K the calculated widths of its phonons are on average 20.6% of their frequencies, counting none as over 100%, and we trust this perturbation theory only up to 8%. Without four-phonon scattering, whose calculated rates are unsure once they are so high, the mean width would be 10.8%. The fitted force constants give no imaginary phonon.", "The solution itself came to 0.36 W/(m K), as a mean over directions. That and the figures below may be far off, and count as no values. In our tests, crystals that were too anharmonic mostly came out at 0.4 to 0.9 times their measured conductivities, but CuI at 4 times. The force constants were fitted to the forces in 118 randomly displaced supercells, with Born charges found by perturbation theory with r²SCAN.", "By direction, the solution came to 0.30 W/(m K) along a, 0.34 along b and 0.33 along c, and its principal values are 0.28, 0.34 and 0.45. The lowest lies 22° from a.", "The heat capacity is 1.45 MJ/(m³ K). In displacements as large as classical thermal motion's, the cubic forces are 27% of the harmonic ones. The strongest bonds set that figure, which says little of a loosely held atom. Over all the modes, most of which carry little heat, the phonons' widths are on average 20.6% of their frequencies, and would be 10.8% without four-phonon scattering. Four-phonon collisions make 37% of the scattering of those that carry the heat.", "Half of the heat is carried by phonons below 23 cm⁻¹, and nine tenths below 224, in a spectrum that reaches 588 and whose widest gap runs from 281 to 372. Half is carried by free paths of over 2.7 nm, in modes that hold 1.0% of the heat capacity. Half is carried by phonons that are faster than 1.5 km/s, and half by those that live longer than 1.9 ps. These medians follow whichever modes still carry the heat, so more scattering can raise them.", "By frequency, in steps of 100 cm⁻¹ from zero, the shares of the heat are 87, 3, 2, 0, 1 and 7%. By branch, counted from the lowest at each wavevector, the first 6 carry 25, 22, 16, 2, 2 and 3%, and the other 30 together 29%.", "These are the 8 modes with the largest shares of the heat on this mesh of 770 wavevectors, each with its number of equivalent wavevectors, its frequency, speed and lifetime, and their joint share: branch 3 at q = (1/5, 0, −1/7), ×2, 16 cm⁻¹, 2.9 km/s, 8.3 ps, 2.9%; branch 2 at q = (1/5, 0, 0), ×2, 9 cm⁻¹, 2.1 km/s, 14 ps, 2.6%; branch 3 at q = (0, 0, 1/7), ×2, 21 cm⁻¹, 3.2 km/s, 5.5 ps, 2.5%; branch 3 at q = (0, 1/11, 1/7), ×4, 23 cm⁻¹, 2.8 km/s, 4.5 ps, 2.5%; branch 3 at q = (1/5, 1/11, −1/7), ×4, 17 cm⁻¹, 2.5 km/s, 5.2 ps, 2.1%; branch 2 at q = (0, 0, 1/7), ×2, 11 cm⁻¹, 2.1 km/s, 9.1 ps, 1.8%; branch 3 at q = (1/5, 0, 0), ×2, 20 cm⁻¹, 3.0 km/s, 4.3 ps, 1.6%; branch 3 at q = (1/5, 1/11, 0), ×4, 21 cm⁻¹, 2.6 km/s, 3.4 ps, 1.6%. The modes nearest Γ also stand for the longer waves that the mesh misses, so their shares, and those of the lowest frequencies, depend on the mesh. The four-phonon rates are sampled at random, so the lifetime and share of a mode that is scattered mostly that way can be far off.", "It would be 34% higher without four-phonon scattering, the same with one isotope of each element, and the same by relaxation times, which treat every collision as resisting the flow. Tunnelling between modes gives 58% of it, or 0.21 W/(m K), which is left out of the shares of the heat above. Our own correction for the longest sound waves, which phono3py's mesh samples poorly, gives 5% of the conductivity. In grains of 100 nm, whose walls scatter every phonon, it is 0.35 W/(m K), or 97% as much. That includes 0.21 W/(m K) of tunnelling, which was calculated again with the walls' scattering added to the modes' widths. Of the heat in those grains, tunnelling aside, half is carried below 23 cm⁻¹ and nine tenths below 231, and the lowest three branches carry 61%. With tunnelling, the conductivity within such a grain is 0.30 W/(m K) along a, 0.33 along b and 0.32 along c. Tunnelling isn't calculated again for the mean values without four-phonon scattering and with one isotope of each element, but is held at 0.21 W/(m K).", "By the fitted force constants, the lowest optical mode at Γ is 30 cm⁻¹, moving the atoms mostly along b, with 94% of its kinetic energy on Tl; and the lowest mode of the waves that double the cell, at q = (1, 0, 1/2), is 15 cm⁻¹, moving the atoms mostly along b, with 63% of its kinetic energy on Tl and 22% on S. Under 40 cm⁻¹ the fit can be off by tens of cm⁻¹, and can hide a weak instability. A mode can be low because its atoms are heavy, so these shares needn't show which atom is held most loosely.", "At 600 K its phonons are strongly damped. Heat then also shifts their frequencies, which is left out, and can change the value by a third or more.", "A separate calculation of its harmonic spectrum, by frozen waves, found no imaginary mode at its own wavevectors."]}, "run_times": {"this_property": ["Drawing of randomly displaced supercells: 1 s on 4 vCPUs (AMD EPYC).", "r²SCAN+rVV10 single point, 122 runs: from 4 s (48 atoms, 6 k-points) to 40 s (60 atoms, 12 k-points) on 16 vCPUs, summing to 30 min.", "r²SCAN DFPT permittivity and Born charges with their ground state (12 atoms, 36 k-points, further k-points of its own for the field's response): 48 s on 16 vCPUs (Intel Xeon).", "phono3py and FourPhonon, phonon Boltzmann transport with three-phonon scattering and randomly sampled four-phonon processes, after a fit of force constants to given forces (12 atoms, 770 three-phonon q-points): 9.7 min on 16 vCPUs (AMD EPYC).", "Together these used 11 vCPU-hours."]}}